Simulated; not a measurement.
{"formula": "La(CN2)F", "space_group": "Cmcm", "property": "core-level binding energy in X-ray photoemission", "of": {"line": "F 1s"}, "method": {"name": "HSE06 without the valence electrons' spin–orbit coupling, with a core electron taken out of one atom in a supercell of 60 atoms, and the valence electrons relaxed (ΔSCF)", "program": "dft", "known_error": "In our tests without moments, this calculation in HSE06 missed 25 measured lines of B to Ti by 0.45 eV on average, mostly on the low side."}, "notes": ["The hole leaves the supercell charged. The DFT code adds 0.54 eV for its periodic images, with the electrons' permittivity of 3.4 to 4.9 that it gives in r²SCAN.", "Counted from the valence band's top, an energy tells as much of that top as of the atom's charge, and a spectrum that is counted from the Fermi level would lie higher.", "The energies are the calculation's own, with no measured line to set their scale. In the supercell, the DFT code's search for a lower state of the electrons was off. Satellites, vibrations and surfaces are left out.", "The remaining notes are on the crystal's structure and ground state.", "The gap in r²SCAN is typically 20 to 30% too narrow, by our tests."], "structure": {"cell": {"a": 3.877, "b": 8.736, "c": 7.84}, "sites": [["La", "4c", 0, 0.2774, 0.25], ["C", "4a", 0, 0, 0], ["N", "8f", 0, 0.1316, 0.5525], ["F", "4c", 0, 0.5822, 0.25]], "relaxed_in": "r²SCAN", "starting_structure": "a calculated one from the Materials Project"}, "values": {"binding_energy_from_the_valence_band_top_eV": 681.54, "counted_from": "the valence band's top"}, "ground_state": {"method": "r²SCAN", "program": "dft", "energy_above_hull_meV_per_atom": 0, "magnetic_order": "none"}, "notes_on_the_results": {"notes": ["The same calculation in plain r²SCAN gives 682.96 eV. Part of that difference is the core's own, and alike in all of the element's crystals."]}, "run_times": {"this_property": ["HSE06 single point (10 atoms, 48 k-points): 10 s on 16 vCPUs (AMD EPYC).", "r²SCAN DFPT permittivity and Born charges with their ground state (10 atoms, 80 k-points, further k-points of its own for the field's response): 11 s on 16 vCPUs (AMD EPYC).", "pydefect, image-charge correction: 2 s on 4 vCPUs (AMD EPYC).", "HSE06 ΔSCF core-level binding energy from a ground state and a spin-polarised core-hole run (60 atoms, 8 k-points): 25 min on 16 vCPUs (AMD EPYC).", "r²SCAN single point (10 atoms, 48 k-points): 10 s on 4 vCPUs (AMD EPYC).", "r²SCAN ΔSCF core-level binding energy from a ground state and a spin-polarised core-hole run (60 atoms, 8 k-points): 48 s on 16 vCPUs (AMD EPYC).", "Together these used 7.0 vCPU-hours."]}}